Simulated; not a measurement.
{"formula": "BaSrAl4", "space_group": "Imm2", "property": "electric field gradients and quadrupole couplings", "method": {"name": "r²SCAN", "program": "dft", "known_error": "In our tests on 74 crystals, 83 quadrupole couplings of various elements lay typically 10% from the measured ones, and within 25% four times in five, though small ones can be far off."}, "notes": ["The gradients are for atoms at rest. Vzz is the tensor's principal value of largest size. A coupling is the size of eQVzz/h, for the isotope's tabulated quadrupole moment Q (Stone, IAEA, INDC(NDS)-0833, 2021). A site's number counts its element's sites in the structure's order."], "caution": "Some of these results are doubtful; see the notes after them.", "structure": {"cell": {"a": 4.884, "b": 8.19, "c": 7.881}, "sites": [["Ba", "2a", 0, 0, 0], ["Sr", "2b", 0, 0.5, 0.1135], ["Al", "4d", 0, 0.1763, 0.4065], ["Al", "4d", 0, 0.3259, 0.7251]], "relaxed_in": "r²SCAN", "starting_structure": "a calculated one from the Alexandria database"}, "values": {"sites": {"Ba": {"Vzz_1e21_V_per_m2": 10.2, "asymmetry": 0.38, "isotope": "137Ba", "quadrupole_coupling_size_MHz": 58.4, "highest_NQR_line_MHz": 29.9}, "Sr": {"Vzz_1e21_V_per_m2": 3.83, "asymmetry": 0.42, "isotope": "87Sr", "quadrupole_coupling_size_MHz": 28.2, "highest_NQR_line_MHz": 4.64}, "Al1": {"Vzz_1e21_V_per_m2": 0.26, "asymmetry": 0.03, "Vzz_axis": "at 48° to its shortest bond (to Al)", "isotope": "27Al", "quadrupole_coupling_size_MHz": 0.912, "highest_NQR_line_MHz": 0.274}, "Al2": {"Vzz_1e21_V_per_m2": -0.7, "asymmetry": 0.14, "Vzz_axis": "at 32° to its shortest bond (to Al)", "isotope": "27Al", "quadrupole_coupling_size_MHz": 2.47, "highest_NQR_line_MHz": 0.738}}}, "ground_state": {"method": "r²SCAN", "program": "dft", "energy_above_hull_meV_per_atom": 12, "magnetic_order": "none"}, "notes_on_the_results": {"notes": ["By Löwdin's projections, Al1's p orbital along the axis of Vzz holds 0.71 electrons, and the two across it 0.75 each on average; Al2's p orbital along the axis of Vzz holds 0.75 electrons, and the two across it 0.71 each on average. These counts move charge from anions to cations, so they compare only between sites with like neighbours, and to about 0.03 electron. In our tests an imbalance of under 0.2 electron followed the gradient poorly.", "At Ba and Sr, a coarser mesh of k-points may change the gradient by up to a quarter, or by 0.04 × 10²¹ V/m² where it is small."]}, "run_times": {"this_property": ["r²SCAN single point with electric field gradients (6 atoms, 2,592 k-points): 21 s on 16 vCPUs (Intel Xeon).", "r²SCAN single point with electric field gradients (6 atoms, 1,215 k-points): 24 s on 4 vCPUs (AMD EPYC).", "r²SCAN single point (6 atoms, 576 k-points): 20 s on 4 vCPUs (AMD EPYC).", "Together these used 8.5 vCPU-minutes."]}}